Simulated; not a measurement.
{"formula": "Mn4GaAlC2", "space_group": "P-6m2", "property": "plasma frequency and Fermi velocity", "method": {"name": "r²SCAN", "program": "The DFT code and BoltzTraP2 26.3.1", "known_error": "In our tests on 28 metals, its plasma frequencies missed the measured ones by 13% in the median and were mostly too high, most of all in the magnets Fe and FeSn, at 1.7 and 2.6 times the measured."}, "notes": ["BoltzTraP2 interpolated the bands from 312 irreducible k-points. The sums over the Fermi surface are at 300 K, without spin–orbit coupling. The plasma frequency is Drude's, unscreened. All electrons are taken to have one mean free path λ, which isn't calculated. Correlations that make electrons heavier are left out.", "These are the figures of the magnetic order that is given, and can change much with that order.", "The remaining notes are on the crystal's structure and ground state.", "r²SCAN can give a metal moments that are too large, or that the real one lacks, and can choose the wrong order."], "values": {"plasma_frequency_eV": 2.61, "rms_fermi_velocity_1e5_m_per_s": 2.84, "resistivity_times_mean_free_path_1e-16_ohm_m2": 23.1, "lowest_plasma_frequency_eV": 1.95, "highest_plasma_frequency_eV": 2.88, "resistivity_times_mean_free_path_along_best_axis_1e-16_ohm_m2": 21.2, "resistivity_times_mean_free_path_along_worst_axis_1e-16_ohm_m2": 28.2}, "structure": {"cell": {"a": 2.866, "c": 12.692}, "sites": [["Mn", "2g", 0, 0, 0.3338], ["Mn", "2h", "1/3", "2/3", 0.1632], ["Ga", "1a", 0, 0, 0], ["Al", "1d", "1/3", "2/3", 0.5], ["C", "2i", "2/3", "1/3", 0.2488]], "relaxed_in": "r²SCAN", "starting_structure": "a calculated one, made by putting other elements into a structure from the Materials Project or the Crystallography Open Database and relaxing it with the learned potential PET-OMat"}, "ground_state": {"method": "r²SCAN", "program": "dft", "energy_above_hull_meV_per_atom": 4, "magnetic_order": "antiferromagnetic"}, "notes_on_the_results": {"notes": ["The plasma frequency is 2.88 eV in the ab plane and 1.95 along c, with a root mean square of 2.61. On their own k-mesh, these sums have 0.37 states per eV and atom at the Fermi level.", "The resistivity times λ is 21.2 × 10⁻¹⁶ Ω m² in the ab plane and 28.2 along c, with a harmonic mean of 23.1."]}, "run_times": {"this_property": ["r²SCAN single point with band energies, 3 runs (8 atoms, 1,156 k-points, spin-polarised): from 17 s (bands at 111 k-points) to 23 s (bands at 320 k-points) on 16 vCPUs (AMD EPYC), summing to 59 s.", "BoltzTraP2, band interpolation and Boltzmann transport, 2 runs (8 atoms, 8 bands): 7 s (111 irreducible k-points) and 7 s (312 irreducible k-points) on 4 vCPUs (AMD EPYC).", "Together these used 17 vCPU-minutes."]}}